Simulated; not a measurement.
{"formula": "Cr3FeP4", "space_group": "Pm", "property": "magnetocrystalline anisotropy and orbital moments", "method": {"name": "r²SCAN with spin–orbit coupling, in the projected form, by second variation, summed by tetrahedra, without the spins' canting", "program": "dft", "known_error": "On 20 ferromagnetic metals in our tests, given their measured structures and orders, it had the measured easy direction for 16 and the anisotropy constant within a factor of two for 10, but another order can reverse its sign. r²SCAN has no unique form for spins that can tilt. On 60 random magnets with small cells, in the DFT code but with smearing, older PAW data and coarser k-meshes, the spin–orbit part in its multicollinear form, which we trust less, differed from the projected form's by a median of 21%, and had the other sign for 6."}, "notes": ["The anisotropy field is 2K/M, the magnetic hardness is √(K/μ₀M²), and the bound on the energy product is for a coercivity as large as that field.", "The anisotropy is for 0 K, and includes the dipolar energy. We haven't tested the orbital moments against measurements.", "The remaining notes are on the crystal's structure and ground state.", "r²SCAN puts the magnetic metals Cr, Fe and Co too low in energy beside many of their compounds, so one that has been made can seem unstable, most of all where that element is among its competing phases.", "r²SCAN can give a metal moments that are too large, or that the real one lacks, and can choose the wrong order."], "caution": "The crystal's structure or ground state is in some doubt; see the notes after the results.", "structure": {"cell": {"a": 5.241, "b": 3.388, "c": 5.878, "beta": 90.27}, "sites": [["Cr", "1a", 0, 0, 0], ["Cr", "1a", 0.4981, 0, 0.911], ["Cr", "1b", 0.0174, 0.5, 0.4057], ["Fe", "1b", 0.5132, 0.5, 0.4979], ["P", "1a", 0.331, 0, 0.2915], ["P", "1a", 0.7994, 0, 0.6212], ["P", "1b", 0.2044, 0.5, 0.7766], ["P", "1b", 0.6925, 0.5, 0.1362]], "relaxed_in": "r²SCAN", "starting_structure": "a calculated one from the Open Quantum Materials Database"}, "values": {"anisotropy_constant_MJ_per_m3": 0.31, "anisotropy_energy_meV_per_magnetic_atom": 0.067, "easy_axis": "b", "hard_axis": "[1 0 −0.42]", "direction_is_clear_of_the_k_point_error": true, "anisotropy_field_T": 2.9, "magnetic_hardness_parameter": 2.34, "bound_on_the_energy_product_kJ_per_m3": 14, "spin_magnetisation_T": 0.27, "orbital_moments_μB": {"spins along b": {"Cr1": -0.004, "Cr2": -0.004, "Cr3": 0.002, "Fe": 0.003}, "spins along [0.54 0 1]": {"Cr1": -0.009, "Cr2": -0.006, "Cr3": -0.006, "Fe": -0.001}}}, "ground_state": {"method": "r²SCAN", "program": "dft", "energy_above_hull_meV_per_atom": 58, "magnetic_order": "ferrimagnetic", "kind_of_order_is_decided_in_this_method": false}, "notes_on_the_results": {"notes": ["In the calculated order, spins are opposed in all of the Cr1–Cr2 pairs at 2.67 Å and in all of the Cr1–Cr3 pairs at 2.93 Å. An element's sites are numbered as they come in the structure. The real crystal's pattern can be another.", "Spin–orbit coupling is added to the collinear state by second variation. In r²SCAN the spin moments within atomic spheres are Cr1 −2.17, Cr2 2.10, Cr3 2.34, Fe 0.08, P1 −0.07, P2 −0.07, P3 −0.03, P4 −0.05 μB.", "The easiest direction is b. Spins along [0.54 0 1] cost 0.067 meV per magnetic atom more, and along [1 0 −0.42], the hardest, 0.131. The barrier between the first two is K = 0.307 MJ/m³, to within about 0.037 from the k-points and how they are summed.", "In meV per magnetic atom, the energy along [0.54 0 1] less that along b is made of +0.041 from spin–orbit coupling in second variation with smearing, +0.003 from removing the smearing and +0.023 from the dipolar fields between the atoms (without a sample's shape). Half the change in each element's spin–orbit energy is Cr +0.000, Fe +0.037, P +0.004. That splits what two elements cause together equally between them, and would add up to the first part if second order were exact.", "Orbital moments are means over a site's atoms, projected on orthogonalised (Löwdin) atomic orbitals, in second variation, and positive where parallel to the atom's spin.", "The dipolar part is summed over the spin density of the run without spin–orbit coupling. It leaves out each atom's field on itself, taking an atom to be all the points that lie nearest to it. With touching spheres as the atoms, it would be +0.024 meV per magnetic atom, in place of +0.023.", "In its projected form, r²SCAN sees the spin density only along the direction that is being tested, so a tilt of the spins away from that direction has no exchange field. Symmetry lets the spins cant when they lie along some of these directions. The projected form leaves out the energy of that canting, which can exceed the whole anisotropy, and reverse its sign.", "The finest k-mesh has 2,880 points. The directions' energies are summed on it by tetrahedra, which have no smearing but converge more slowly with the k-mesh. The density, the spin and orbital moments and the elements' shares have a Gaussian smearing of 0.1 eV. The PAW data and the cutoff, of 561 eV, are the defaults of the DFT code.", "The remaining notes are on the crystal's structure and ground state.", "The magnetic order is undecided, since the lowest states are too close to rank with confidence."]}, "run_times": {"this_property": ["r²SCAN single point (8 atoms, 360 k-points, spin-polarised): 64 s on 4 vCPUs (Intel Xeon).", "NumPy and SciPy, dipolar sum over the spin density: 4 s on 4 vCPUs (Intel Xeon).", "r²SCAN single point with force-theorem magnetic anisotropy, continued from the converged state (8 atoms, 360 k-points, 2,880-point k-mesh for the non-self-consistent bands, spin-polarised): 7.7 min on 4 vCPUs (Intel Xeon).", "Together these used 35 vCPU-minutes."]}}